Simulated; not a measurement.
{"formula": "Y4MgZn", "space_group": "P4/mmm", "property": "orbital make-up of the electronic states", "method": {"name": "r²SCAN, with Löwdin's projections of the states", "program": "our DFT code", "known_error": "In our tests on 61 crystals, our DFT code and VASP agreed within 0.05 eV on a centre and 1 point on a share nine times in ten, but another choice of orbitals often changes a share by 10 to 60% of itself, and typically moves a centre by 0.1 eV, or by 0.3 for an early metal's d and 0.7 for a metal's p."}, "notes": ["Our DFT code projects the states on free atoms' orbitals, made orthogonal by Löwdin's method, and our own script averages over energy, so counts and shares are approximate.", "A shell's centre is the mean energy of the middle 80% of its filled states, over all its element's atoms, and its marks are the means around their 10% and 90% points. Its count includes its share of the bonds, so a formally empty shell has one too.", "In our tests against measurement (in arXiv:1505.05245 and arXiv:2007.11150), r²SCAN put the d states of Zn and Cd 1.6 to 3.2 eV too high.", "Energies are from the Fermi level, and states are counted down to −17 eV. A shell may have gaps between its marks, so its centre is a mean and needn't be a level. Weight in a distant band can pull a mark far out, and the centre too.", "Densities of states are of both spins, and are converged to about 5%, except beside narrow peaks and in dips. Those at the Fermi level are averaged over about 0.1 eV, so beside a steep edge they take in its tail.", "The rest of the states lies in shells that aren't named, such as most elements' outer s, or in no orbital, as between the atoms. Most metals' empty p shells aren't projected on, so their neighbours' counts and shares take in part of that weight.", "The d shell of Y is wide enough to take in part of the neighbours' states, so its weight in the filled states and at the Fermi level can be too high.", "The remaining notes are on the crystal's structure and ground state.", "r²SCAN can give a metal moments that are too large, or that the real one lacks, and can choose the wrong order."], "caution": "The crystal's structure or ground state is in some doubt; see the notes after the results.", "structure": {"cell": {"a": 3.63, "c": 12.786}, "sites": [["Y", "2g", 0, 0, 0.3624], ["Y", "2h", 0.5, 0.5, 0.1665], ["Mg", "1a", 0, 0, 0], ["Zn", "1d", 0.5, 0.5, 0.5]], "relaxed_in": "r²SCAN", "starting_structure": "a calculated one from the Alexandria database"}, "values": {"filled_shells": {"Y 4d": {"electrons_per_atom": 2.3, "centre_eV": -1.07, "lower_mark_eV": -3.0, "upper_mark_eV": -0.2}, "Zn 3d": {"electrons_per_atom": 9.9, "centre_eV": -7.18, "lower_mark_eV": -7.2, "upper_mark_eV": -7.1}}, "states_at_the_fermi_level_per_eV_per_atom": 0.86, "mean_states_per_eV_per_atom_in_ranges_from_the_fermi_level": {"−1.5 to 0 eV": 0.94, "−0.3 to 0 eV": 0.94, "0 to 0.3 eV": 0.82, "0 to 1.5 eV": 0.86}, "shares_at_the_fermi_level_percent": {"Y 4d": 74, "the rest": 26}, "states_at_the_fermi_level_per_eV_per_atom_of_its_element": {"Y 4d": 0.95, "Zn 3d": 0.012}}, "ground_state": {"method": "r²SCAN", "program": "our DFT code", "energy_above_hull_meV_per_atom": 29, "magnetic_order": "antiferromagnetic", "kind_of_order_is_decided_in_this_method": false}, "notes_on_the_results": {"notes": ["Within 1.5 eV of the Fermi level the density of states, per eV and atom and averaged over about 0.1 eV, is highest (1.35) at −0.35 eV. Within 1.5 eV of the Fermi level it is lowest (0.71) at −1.25 eV.", "The remaining notes are on the crystal's structure and ground state.", "The magnetic order is undecided, since the lowest states are too close to rank with confidence."]}, "run_times": {"this_property": ["Our DFT code, r²SCAN single point with density of states, 2 runs (12 atoms, 300 k-points, 972-point k-mesh for the density of states, spin-polarised): 38 s to 1.7 min each on 16 vCPUs."]}}